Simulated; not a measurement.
{"film": "amorphous Ga–Zn oxide (Ga:Zn = 1:5)", "defect": "one added H", "method": "Plane-wave PAW DFT in VASP 6.6.1, with the potentials In_d, Ga_d_GW, Zn, O and H, at 450 eV, in a periodic amorphous cell of about 72 metal atoms, made self-consistent at the one k-point (¼, ¼, ¼). Each run begins with a rough one in PBEsol, which in a charged cell gives a BRMIX warning, as it starts from neutral atoms. Every run is a single point at a structure that r²SCAN relaxed in our DFT code, in a cell that a learned potential had quenched. A defect's structure is a minimum from a search about one site. It needn't be the lowest there, nor its charge the stable one. The cell has one defect for about 100 O, and a uniform background cancels any charge. Its O are matched to the perfect film's by the least movement, which also names any vacant site, and a distance from the defect is from the nearest of that site and its H. r²SCAN and LAK are meta-GGAs, and HSE06 is a screened hybrid. A shift is a core electron's binding energy, as XPS sees it, less its element's mean in the perfect cell. An initial-state shift has no hole, and is that of the depth of r²SCAN's 1s level, for the metals too. A shift with the hole comes from the cost in total energy of taking an electron from one atom's O 1s, In 3d, Ga 2p or Zn 2p shell and out of the cell, while the valence electrons relax, without spin, and the atoms and the other core electrons are held. That cost less the 1s level's depth is set against its mean over eight O, or two atoms of that metal, drawn at random from the perfect cell, and the difference is added to the initial-state shift. A defect's cell is aligned with the perfect one on the levels of the half of the atoms that lie furthest from the defect. The atoms described are any hydroxyl's O, the nearest metal to any H on metal and, where electrons are trapped, the nearby metal or pair of metals whose spheres gain most s electrons in r²SCAN. Beside an H, those must also match the metals that hold the electrons in our DFT code. If that leaves no O or no metal, the most changed one is added, which is that within 4 Å whose 1s level the defect moves most, up or down. In, Ga and Zn count as bonded to O within 2.65, 2.35 and 2.5 Å, and to H within 2.45, 2.2 and 2.25, and H to O within 1.3.", "film's_making": "The film is modelled by 7 cubic, periodic and stoichiometric cells of 150 atoms, with no surface and no hydrogen of their own. A learned potential cooled each from a melt, at 30 K/ps from 1,900 to 700 K, at no pressure. Most compositions were cooled more slowly, but those like this one then tend to crystallise. 1 more of this film's cells was dropped for beginning to crystallise. r²SCAN relaxed the cells to zero pressure, though a cube keeps a shear stress of about 1 GPa, and aged them: it put a vacancy (neutral, and +2) or a proton at each O, or a hydride beside each metal atom, relaxed, undid that and relaxed again, and kept any form that was over 0.04 eV lower with no O–O or metal–metal bond. A wider search can still find lower ones. A sputtered or ALD film isn't made so, and its structure may differ.", "known_errors": "An initial-state shift can have the wrong sign beside a defect: in our first 450 or so defects, r²SCAN's hole added 0.4 to 1.0 eV at a hydroxyl, and took 0.3 to 1.0 eV from a metal with trapped electrons, 0.2 ± 0.1 from a hydride's metal and 0.1 ± 0.2 from an O beside a vacancy. Beside a charged defect that was alone, with no free carriers, the shifts would be roughly 0.2 eV higher for each positive charge and lower for each negative one, which can be 100% of them, and that isn't added. The few drawn atoms leave the zero of the shifts with a hole unsure by about 0.04 eV, or 8% of a shift of 0.5 eV. In five defects' cells, a cutoff of 600 eV or four k-points moved r²SCAN's shifts by at most 0.01 eV, or 2% of their mean size. Between gases, such shifts were within about 5% of those of PySCF with all electrons, though each metal had only two or three gases. No larger cell was tried, and no second code has repeated a film.", "lab_check": "Against hydroxyls' measured O 1s shifts in eight crystalline hydroxides and oxyhydroxides, r²SCAN's were 14% (0.16 eV) off on average, mostly too small, which passes our bar of 25%. LAK's and HSE06's were 12% off. In amorphous InGaZnO₄, ZnGa₂O₄ and ZnAl₂O₄, seven separations of O 1s from a metal's line, less the same in that metal's own oxide, were 92% (0.23 eV) off in r²SCAN, which misses that bar, though the sources themselves scatter by 0.1 to 0.3 eV. The shifts of metal–metal bonds in GaSe and InSe had the right sign and were 33% too small, but are too few for a test. No shift at a vacancy or a hydride was checked.", "series": "XPS shifts: added H atoms in amorphous Ga–Zn oxide (Ga:Zn = 1:5)", "cell": {"name": "cell 1, site 107", "atoms_with_no_defect": "Ga12 Zn60 O78", "side_Å": 12.43, "film's_density_g/cm³": 5.27}, "charge": "+1", "hydrogen_is": "a hydroxyl", "atoms_within_4_Å_of_the_defect_or_described_below,_by_their_numbers_in_this_cell,_xyz_in_Å": "H 150: 0.00 0.00 0.00; O 149: -0.16 0.81 0.51; Zn 27: -0.21 0.41 2.40; O 111: 1.67 -1.84 -0.12; O 120: -1.99 -1.48 -0.60; Zn 28: -0.20 -2.56 -0.18; Zn 18: 2.09 -0.43 -1.46; Zn 26: -1.30 2.20 -0.54; Zn 40: 1.32 2.31 0.30; O 100: 0.51 -0.51 -2.63; Zn 62: -1.42 -0.66 -2.32; O 108: 2.59 1.37 -0.82; O 103: -2.37 0.99 -1.66; O 107: 0.27 3.16 -1.20; O 77: -1.03 -1.27 2.98; Zn 64: -3.43 -0.02 -0.34; O 142: 0.69 3.17 1.87; O 117: 1.42 0.36 3.57; O 109: -0.21 -3.67 1.41; O 141: -1.69 1.48 3.27", "atoms": [{"line": "O 1s of atom 149", "is": "a hydroxyl's O", "neighbours_(and_how_many_O_each_metal_has)": "Zn at 1.94 Å (4 O), Zn at 2.08 Å (4 O), Zn at 2.12 Å (4 O); H at 0.967 Å", "from_the_defect_Å": 0.97, "in_the_perfect_film": "Zn at 1.88 Å (4 O), Zn at 1.97 Å (4 O), Zn at 2.01 Å (4 O), Zn at 2.06 Å (4 O)", "moved_from_there_Å": 0.19, "initial-state_shift_in_r²SCAN_eV": 1.19, "of_which_the_change_from_the_perfect_film_eV": 1.38, "shift_with_the_hole_eV": {"r²SCAN": 1.86, "LAK": 2.0, "HSE06": 1.9}}, {"line": "Zn 2p of atom 18", "is": "the most changed metal within 4 Å", "neighbours": "O at 1.96, 1.97, 1.99 and 2.03 Å; nearest metal Zn at 2.63 Å", "from_the_defect_Å": 2.59, "in_the_perfect_film": "O at 1.90, 1.96, 2.01 and 2.02 Å; nearest metal Zn at 2.83 Å", "moved_from_there_Å": 1.15, "initial-state_shift_in_r²SCAN_eV": -0.1, "of_which_the_change_from_the_perfect_film_eV": 0.39, "shift_with_the_hole_eV": {"r²SCAN": -0.02, "LAK": -0.03, "HSE06": -0.05}}], "other_atoms_within_4_Å": {"columns": "the atom (and its neighbours), its distance from the defect in Å, its initial-state shift in r²SCAN, and the change in that from the perfect film, in eV", "rows": ["Zn 27 (4 O) 2.45 0.18 0.18", "O 111 (Zn4, was Zn3) 2.48 -0.23 0.49", "O 120 (GaZn3) 2.55 0.22 -0.03", "Zn 28 (4 O) 2.58 0.10 0.39", "Zn 26 (4 O) 2.61 0.42 0.30", "Zn 40 (4 O) 2.67 0.52 0.24", "O 100 (Zn4) 2.73 0.08 0.21", "Zn 62 (4 O) 2.80 0.24 0.08", "O 108 (Zn4) 3.04 0.62 0.21", "O 103 (Zn4) 3.06 0.69 0.13", "O 107 (Zn4) 3.39 0.05 0.18", "O 77 (GaZn2) 3.40 -0.14 -0.02", "Zn 64 (4 O) 3.45 0.58 -0.01", "O 142 (Zn3) 3.75 -0.13 0.08", "O 117 (Zn4) 3.86 0.74 0.11", "O 109 (GaZn2) 3.94 -0.31 0.10", "O 141 (Zn4) 3.96 0.14 0.07"]}, "initial-state_shifts_in_r²SCAN_of_the_cell's_77_O_other_than_a_hydroxyl's": {"mean_change_from_the_perfect_film_of_the_11_within_4_Å_eV": 0.14, "greatest_eV": {"here": 1.09, "at_the_same_sites_in_the_perfect_film": 1.13}, "number_over_+0.8_eV": {"here": 1, "at_the_same_sites_in_the_perfect_film": 1}}, "rough_addition_to_the_shifts_beside_the_defect_if_it_were_alone,_with_no_background_or_free_carriers,_as_a_point_charge_in_the_film's_calculated_static_permittivity_eV": 0.24, "mean_seconds_for_one_hole_on_16_vCPUs,_with_the_last_two_starting_from_r²SCAN's_orbitals": {"the start in PBEsol": 190, "r²SCAN": 262, "LAK": 310, "HSE06": 2347}, "run_times": ["r²SCAN ground state, with core levels and field gradients, in VASP, 2 runs (150 to 151 atoms): 291 to 622 s each on 16 vCPUs (AMD EPYC, Intel Xeon).", "single points with a core hole in r²SCAN, then LAK, then HSE06, in VASP, 2 runs (151 atoms): 3,080 to 3,144 s each on 16 vCPUs (AMD EPYC).", "LAK ground state, with core levels and field gradients, in VASP (151 atoms): 527 s on 16 vCPUs (Intel Xeon).", "HSE06 ground state, with core levels and field gradients, in VASP (151 atoms): 2,340 s on 16 vCPUs (AMD EPYC)."]}